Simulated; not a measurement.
{"formula": "V12InAl3", "space_group": "Pmmm", "property": "magnetic ground state among collinear orders", "method": {"name": "r²SCAN", "program": "dft", "known_error": "On metals of V to Ni other than oxides and halides in our tests, it told rightly whether a magnet has a net moment or is an antiferromagnet in 82 of 96, made strong magnets' net moments 14% too large on average, and gave moments to 13 of 22 that have no magnetic order. Its competing phases and elements may have used any of our builds. Put on one zero, their energies agreed within 0.13 meV per atom in nine of ten, but about one magnetic run in fifty ended in another state."}, "notes": ["The moments are spins alone, and a site's is that within a sphere whose radius is about 0.4 of its atom's shortest bond.", "A label such as V1 counts that element's sites, in the structure's order.", "Plain r²SCAN's moments in the antiferromagnetic metals that we tested were about right where the measured ones are large, but 1 to 2 μB too high where those are about 2 μB or less. Plain r²SCAN also gives moments, small or large, to many metals that have no magnetic order."], "caution": "Some of these results are doubtful; see the notes after them.", "values": {"magnetic_order": "antiferromagnetic", "kind_of_order_is_decided_in_this_method": true, "net_moment_μB_per_formula_unit": 0.0, "site_moments_μB": {"V1": [1.3, -1.3], "V2": [1.17, -1.17], "V3": [1.32, -1.32], "V4": [1.21, -1.21], "V5": [1.27, -1.27, 1.22, -1.22]}, "list_of_orders": [{"order": "spins opposed in all of the V2–V2 pairs at 2.36 Å, all of the V5–V5 pairs at 2.37 Å, all of the V1–V1 pairs at 2.38 Å, all of the V3–V4 pairs at 2.39 Å, all of the V5–V5 pairs at 2.53 Å and all at 4.73 Å", "energy_meV_per_magnetic_atom": -30}, {"order": "the ground state's order (spins opposed in all of the V2–V2 pairs at 2.36 Å, all of the V5–V5 pairs at 2.37 Å, all of the V1–V1 pairs at 2.38 Å, all of the V3–V4 pairs at 2.39 Å, all of the V5–V5 pairs at 2.53 Å and none at 4.73 Å)", "energy_meV_per_magnetic_atom": -27}, {"order": "spins opposed in all of the V2–V2 pairs at 2.36 Å, all of the V5–V5 pairs at 2.37 Å, all of the V1–V1 pairs at 2.38 Å, all of the V3–V4 pairs at 2.39 Å, none of the V5–V5 pairs at 2.53 Å and all at 4.73 Å (0.7 to 1.2 μB on V)", "energy_meV_per_magnetic_atom": -24}, {"order": "parallel spins (0.2 to 0.9 μB on V)", "energy_meV_per_magnetic_atom": 0}]}, "structure": {"cell": {"a": 4.892, "b": 4.9, "c": 9.769}, "sites": [["V", "2i", 0.2409, 0, 0], ["V", "2j", 0.2545, 0, 0.5], ["V", "2r", 0, 0.5, 0.1311], ["V", "2r", 0, 0.5, 0.3762], ["V", "4v", 0.5, 0.2453, 0.2574], ["In", "1f", 0.5, 0.5, 0], ["Al", "1h", 0.5, 0.5, 0.5], ["Al", "2q", 0, 0, 0.2512]], "relaxed_in": "r²SCAN", "starting_structure": "a calculated one from the Alexandria database"}, "ground_state": {"method": "r²SCAN", "program": "dft", "energy_above_hull_meV_per_atom": 92}, "notes_on_the_results": {"notes": ["By their coarse meshes of k-points, the list's energies can be several meV off.", "Spins are opposed in all of the V1–V1 pairs at 2.36 Å and in all of the V3–V4 pairs at 2.39 Å. The spins form alternating (112) layers, 1.4 Å apart.", "This is the lowest state found from 74 collinear starts. The list's distances and energies, per V, are from rougher runs with fewer k-points, on one structure close to the final one. With the two compared states relaxed and with the full k-points, this state lies 27 meV per V below the state that parallel spins led to. The order that is lowest in the list ends 2.4 meV per V above this one. Some spins of a parallel start turned over by themselves, so there is no relaxed parallel state to compare with. The list leaves out further states, from −18.1 up.", "In its magnetic order, a distortion strains the crystal by up to 1.0% and shifts atoms by up to 0.06 Å, which is averaged out in the structure that is given."]}}